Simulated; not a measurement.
{"formula": "Sn2Ta2O7", "space_group": "Fd-3m", "property": "quasiparticle band gap", "method": {"name": "G₀W₀ from r²SCAN, without phonons or spin–orbit coupling, but for the values that name the coupling", "program": "dft", "known_error": "In our tests on 47 oxides of early transition metals, G₀W₀ from r²SCAN was nearly always too wide: by 0.3 eV on average against ten band gaps, and by 1.2 against 37 edges of absorption. With Ti, V or Cr that is probably partly because our basis is incomplete."}, "notes": ["For the gap with spin–orbit coupling, each band edge is moved as the coupling moves it in r²SCAN.", "Excitons absorb light below this gap: by some tens of meV in a covalent semiconductor, by up to several tenths of an eV in an oxide, and by 1 to 4 eV where molecular ions or separate groups, such as NO₂⁻ or VO₄³⁻, hold them.", "The DFT code gives the quasiparticle levels, and our own scripts extrapolate them in plane waves and k-points and interpolate them onto a denser mesh of k-points."], "structure": {"origin_choice": 2, "cell": {"a": 10.629}, "sites": [["Sn", "16c", 0, 0, 0], ["Ta", "16d", 0.5, 0.5, 0.5], ["O", "8a", 0.125, 0.125, 0.125], ["O", "48f", 0.4377, 0.125, 0.125]], "relaxed_in": "r²SCAN", "starting_structure": "a calculated one from the Materials Project"}, "values": {"band_gap_eV": 2.64, "gap_type": "indirect", "valence_top_at": "L", "conduction_bottom_at": "Γ", "least_direct_gap_eV": 2.78, "least_direct_gap_at": "L", "numerical_error_eV": 0.06, "quasiparticle_weight_at_valence_top": 0.76, "quasiparticle_weight_at_conduction_bottom": 0.77, "gap_between_the_same_states_in_r²SCAN_eV": 1.65, "gap_between_the_same_states_with_bare_exchange_eV": 9.4, "band_gap_with_spin_orbit_eV": 2.59, "gap_type_with_spin_orbit": "indirect, but nearly direct", "least_direct_gap_with_spin_orbit_eV": 2.61}, "ground_state": {"method": "r²SCAN", "program": "dft", "energy_above_hull_meV_per_atom": 137, "band_gap_eV": 1.65, "band_gap_with_spin_orbit_eV": 1.6, "magnetic_order": "none"}, "notes_on_the_results": {"notes": ["On 32 k-points, with the screening and the empty bands cut off at 100 eV, G₀W₀'s gap is an unconverged 2.52 eV. Extrapolating the mesh, from 16 and 32 points, changes that by 0.00 eV. Extrapolating the basis, by runs with harder PAW files and cutoffs of up to 260 eV on a coarser mesh, and by a remainder that is fitted to higher cutoffs in small cells, changes it by +0.11 eV. The numerical error is about ±0.06 eV, mostly from the basis."]}, "run_times": {"this_property": ["G₀W₀@r²SCAN quasiparticle energies with their ground state, 5 runs (22 atoms): from 8 s (1 k-point, 778 bands, 100 eV screening cutoff) to 52 s (1 k-point, 1,585 bands, 165 eV screening cutoff) on 4 vCPUs, summing to 2.6 min.", "G₀W₀@r²SCAN quasiparticle energies with their ground state, 2 runs (22 atoms): 16 s (32 k-points, 778 bands, 100 eV screening cutoff) and 24 s (1 k-point, 2,998 bands, 260 eV screening cutoff) on 16 vCPUs (AMD EPYC).", "r²SCAN single point with band energies, 2 runs (22 atoms, 3×3×3 k-mesh, bands at 1 k-point): 5 to 10 s each on 4 vCPUs.", "r²SCAN+SOC single point with band energies (22 atoms, 3×3×3 k-mesh, with a search for the band edges over many further k-points): 9 s on 16 vCPUs (AMD EPYC).", "Together these used 24 vCPU-minutes."]}}